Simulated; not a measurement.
{"formula": "InAs", "space_group": "P6_3mc", "property": "point defect", "of": {"defect": "Zr on In's site"}, "method": {"name": "DD-RSH-CAM supercell at one k-point, with the atoms held where r²SCAN+rVV10 left them after a search in PBEsol, and corrected for its size", "program": "VASP 6.6.1, with our DFT code for the band gap and the permittivities, and pydefect 0.10.1 for the correction", "known_error": "Seventeen donors' levels were 0.19 eV from measured ones on average, but the six deeper than 0.1 eV were 0.4 off and the worst 1.7."}, "notes": ["Those differ slightly, which adds to the error of any difference between the runs, and can by itself fail a check.", "Charges from +1 to −1 were calculated, in a supercell of 48 atoms whose images lie 11.1 Å apart. There, at one mean-value k-point, away from Γ, VASP relaxed nine defect structures with PBEsol, and then, with r²SCAN+rVV10, the best at each charge that the defect held. A relaxation stops, often at its first step in the second functional, once it is predicted to gain under 4 meV more in the first or 8 meV in the second, and that gain is counted. One that runs out of steps may have up to 50 meV left. The size correction (after Kumagai and Oba) uses a static permittivity of 13.1 to 14.5 by axis, from our DFT code's perturbation theory with r²SCAN. That functional gives this crystal a direct gap of only 0.21 eV, so the permittivity is a rough one, from a coarse k-mesh that avoids the points of high symmetry.", "Where Zr has a partly filled d or f shell, its levels are less sure, since its structures and spins are r²SCAN's, and a hybrid too can misplace such a shell.", "A shallow level's depth isn't the hybrid's own, since the model takes its mass and permittivity from the study in r²SCAN."], "caution": "Some of these results are doubtful; see the notes after them.", "structure": {"cell": {"a": 4.291, "c": 7.054}, "sites": [["In", "2b", "1/3", "2/3", 0], ["As", "2b", "1/3", "2/3", 0.3743]], "relaxed_in": "r²SCAN+rVV10", "starting_structure": "a calculated one from the Open Quantum Materials Database"}, "values": {"host_band_gap_eV": 0.56, "stable_charges": [1, 0], "transition_levels": [{"charges": "+1/0", "above_valence_band_eV": 0.56, "below_conduction_band_eV": 0.0, "kind": "shallow donor"}]}, "ground_state": {"method": "r²SCAN+rVV10", "program": "our DFT code", "energy_above_hull_meV_per_atom": 7, "magnetic_order": "none"}, "notes_on_the_results": {"notes": ["VASP then ran DD-RSH-CAM on two of the defect's structures and on the perfect cell, with the atoms held. Those are the states that were stable in r²SCAN or might become so, and the hybrid hasn't tested any other charge. The valence-band top is the perfect cell's highest level, moved by r²SCAN's step from its k-point to the true top, and the gap of 0.6 eV is DD-RSH-CAM's by our DFT code. DD-RSH-CAM's share of exact exchange falls from 100% at short range to 8% at long range, which is the inverse of the crystal's electronic permittivity, and is half way between at 0.4 Å.", "As the Fermi level rises through the gap, the defect's charge goes from +1 to 0. (+1/0) is shallow: no deeper state of its electron was found, and a hydrogen-like model with a calculated band mass of 0.049 free-electron masses binds it by under 0.01 eV. No negative state was found to be stable in the gap.", "Counting from the valence-band top, the study from r²SCAN+rVV10's energies, in HSE06's gap of 0.5 eV, has (+1/0) shallow, under 0.01 eV from the conduction-band bottom by a hydrogen-like model.", "At a charge of +1, it has 4 As at 2.62 Å, where In had 4 As at 2.63 Å.", "With so narrow a gap in r²SCAN the bands are far from parabolic, so the band mass is rough, and so is a shallow level's depth. Only the nearest neighbours are listed, so longer bonds may be left out.", "The remaining notes are on the crystal's structure and ground state.", "The crystal lies 7 meV per atom above another structure of this formula, a measured one (COD 1537448) in space group F-43m.", "In r²SCAN+rVV10, a gap as narrow as this crystal's is often half the real one, or less."]}, "run_times": {"this_property": ["Our DFT code, r²SCAN DFPT permittivity and Born charges with their ground state (4 atoms, 486 k-points, 1,568-point k-mesh for the density and further k-points of its own for the field's response): 95 s on 4 vCPUs (AMD EPYC).", "Our DFT code, RPA@r²SCAN dielectric matrix at one q-point with its ground state (4 atoms, 2×2×2 k-mesh, 1,010 empty bands, 150 eV screening cutoff): 9 s on 16 vCPUs (AMD EPYC).", "Our DFT code, DD-RSH-CAM single point (4 atoms, 196 k-points): 25 s on 16 vCPUs (AMD EPYC).", "Our DFT code, DD-RSH-CAM's screened stand-in single point with band energies (4 atoms, 196 k-points, bands at 3 k-points): 36 s on 16 vCPUs (AMD EPYC).", "Our DFT code, r²SCAN single point, 2 runs (4 atoms): 6 s (108 k-points) and 10 s (486 k-points) on 4 vCPUs (Intel Xeon).", "Our DFT code, r²SCAN single point with band energies, 3 runs (4 atoms): from 6 s (245 k-points, bands at 3 k-points) to 14 s (245 k-points, bands at 112 k-points) on 4 vCPUs, summing to 28 s.", "Our DFT code, HSE06 single point (4 atoms, 196 k-points): 16 s on 16 vCPUs (AMD EPYC).", "Our DFT code, HSE06 single point with band energies (4 atoms, 196 k-points, bands at 3 k-points): 43 s on 16 vCPUs (AMD EPYC).", "Our DFT code, r²SCAN DFPT permittivity and Born charges with their ground state (4 atoms, 75 k-points): 95 s on 4 vCPUs (AMD EPYC).", "Our DFT code, r²SCAN DFPT Γ-point phonons with their ground state (4 atoms, 75 k-points): 3.8 min on 4 vCPUs (AMD EPYC).", "pydefect, finite-size charge corrections, 14 runs: 2 s each on 4 vCPUs, summing to 28 s.", "Its runs, timed or not, include those on the perfect crystal, and the semilocal search for the defect's structures."]}}